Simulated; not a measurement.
{"formula": "VPS4", "space_group": "C2/m", "property": "altermagnetism and spin splitting", "method": {"name": "r²SCAN+rVV10", "program": "dft", "known_error": "Its classing of a given order agreed with a second analysis for all 137 antiferromagnets in our tests, so it is as sure as the calculated order and structure."}, "notes": ["The remaining notes are on the crystal's structure and ground state.", "Without a U, the gap in r²SCAN+rVV10 of a compound with moments on an open d shell can be several times too narrow.", "r²SCAN+rVV10 can choose the wrong magnetic order, or give one to a crystal that really has none."], "values": {"is_altermagnet": false, "largest_spin_moment_within_a_sphere_μB": 1.64}, "structure": {"cell": {"a": 10.899, "b": 7.277, "c": 6.225, "beta": 91.45}, "sites": [["V", "4g", 0, 0.247, 0], ["P", "4i", 0.3013, 0, 0.1685], ["S", "4i", 0.1098, 0, 0.1981], ["S", "4i", 0.3671, 0, 0.8604], ["S", "8j", 0.1313, 0.2646, 0.699]], "relaxed_in": "r²SCAN+rVV10", "starting_structure": "a calculated one from the Open Quantum Materials Database"}, "ground_state": {"method": "r²SCAN+rVV10", "program": "dft", "energy_above_hull_meV_per_atom": 0, "magnetic_order": "antiferromagnetic"}, "notes_on_the_results": {"notes": ["In the calculated order, spins are opposed in all of the V–V pairs at 3.59 Å and in all at 3.68 Å. The real crystal's pattern can be another.", "It isn't an altermagnet, since a translation takes one spin's atoms to the other's, which makes the two spins' bands the same at every k-point. None of the orders that were searched is one."]}}